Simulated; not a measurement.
{"formula": "ZrPtAl", "space_group": "P-62m", "property": "surface energy and work function", "of": {"face": "(1 1 -2 1)", "terminations": ["PtAl, with Zr at 0.45 Å beneath it as cut", "2 Pt, with 2 Zr at 0.22 Å beneath it as cut"]}, "method": {"name": "r²SCAN on a slab", "program": "dft", "known_error": "In our r²SCAN tests, work functions were 0.2 eV too low on average and up to 0.7 (37 faces of 16 crystals), and five elements' mean surface energies within 21% of measurement; compounds' are untested."}, "notes": ["The surface stress is rough: in our test on one face of a metal, it went from 0.8 to 1.9 N/m with the mesh and the thickness.", "The cut breaks 14.6 Zr–Al (3.04 to 3.16 Å), 11.3 Zr–Pt (2.82 to 2.86 Å), 8.1 Pt–Al (2.61 Å), 6.5 Zr–Zr (3.55 Å) and 3.2 Al–Al (2.92 Å) bonds per nm², for the two new faces together.", "The slab's two sides differ, so its energy and stress are their means, and any pair of numbers is in the order of the terminations.", "The slab is bare and stoichiometric. A learned potential (PET-OMat) chose its cut and starting positions, from which r²SCAN relaxed it, with its middle held. A reconstruction may have been missed, and no other thickness was tried.", "The values leave out spin–orbit coupling."], "values": {"mean_surface_energy_J_per_m2": 1.79, "work_function_eV": [4.33, 4.14], "mean_tensile_surface_stress_averaged_over_directions_N_per_m": 1.8, "outer_atoms_move_out_from_slab_middle_A": [{"Pt": -0.22, "Al": -0.09}, {"Pt": -0.2}]}, "structure": {"cell": {"a": 6.801, "c": 3.984}, "sites": [["Zr", "3f", 0.4145, 0, 0], ["Pt", "1a", 0, 0, 0], ["Pt", "2d", "1/3", "2/3", 0.5], ["Al", "3g", 0.7524, 0, 0.5]], "relaxed_in": "r²SCAN", "starting_structure": "a calculated one from the Materials Project", "slab": {"atoms": 45, "thickness_A": 12.9, "surface_cell": {"a": 7.88, "b": 7.88, "gamma": 96.7}}}, "ground_state": {"method": "r²SCAN", "program": "dft", "energy_above_hull_meV_per_atom": 0, "magnetic_order": "none"}, "run_times": {"this_property": ["The learned potential PET-OMat, first guess at the structure, which DFT may not use (9 atoms): 15 s on 4 vCPUs (Intel Xeon).", "The learned potential PET-OMat, screening and relaxations of candidate slabs, 3 runs (at most 112 atoms): from 22 s (1 face) to 4.8 min (11 faces) on 16 vCPUs, summing to 5.9 min.", "r²SCAN relaxation in a fixed cell, 3 runs (cell with vacuum, 6 steps): from 29 s (27 atoms, 36 k-points) to 1.8 min (45 atoms, 25 k-points) on 16 vCPUs (AMD EPYC), summing to 3.7 min.", "r²SCAN single point, 3 runs (cell with vacuum): from 21 s (27 atoms, 64 k-points) to 73 s (45 atoms, 49 k-points) on 16 vCPUs (AMD EPYC), summing to 2.6 min.", "r²SCAN single point, 3 runs (9 atoms): from 23 s (1,088 k-points) to 1.7 min (1,274 k-points) on 4 vCPUs (AMD EPYC), summing to 3.7 min.", "Together these used 3.5 vCPU-hours.", "These runs were for 3 cuts of its faces together."]}}